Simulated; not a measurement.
{"formula": "WMoS4", "space_group": "P-6m2", "property": "point defect", "of": {"defect": "S vacancy", "site": ["S", "2g", 0, 0, 0.3751]}, "method": {"name": "HSE06 supercell at one k-point, with the atoms held where r²SCAN+rVV10 left them after a search in PBEsol, and corrected for its size", "program": "VASP 6.6.1, with our DFT code for the band gap and the permittivities, and pydefect 0.10.1 for the correction", "known_error": "Seven anion vacancies' levels were 0.5 eV from measured ones on average."}, "caution": "Some of these results are doubtful; see the notes after them.", "structure": {"cell": {"a": 3.171, "c": 12.464}, "sites": [["W", "1a", 0, 0, 0], ["Mo", "1d", "1/3", "2/3", 0.5], ["S", "2g", 0, 0, 0.3751], ["S", "2h", "1/3", "2/3", 0.1253]], "relaxed_in": "r²SCAN+rVV10", "starting_structure": "a calculated one from the Alexandria database"}, "values": {"host_band_gap_eV": 1.37, "stable_charges": [0, -1], "transition_levels": [{"charges": "0/-1", "above_valence_band_eV": 0.91, "below_conduction_band_eV": 0.45}]}, "ground_state": {"method": "r²SCAN+rVV10", "program": "our DFT code", "energy_above_hull_meV_per_atom": 0, "magnetic_order": "none"}, "notes_on_the_results": {"notes": ["Charges from +2 to −2 were calculated, in a supercell of 54 atoms whose images lie 9.5 Å apart. There, at one mean-value k-point, away from Γ, VASP relaxed eleven defect structures with PBEsol, and then, with r²SCAN+rVV10, the best at each charge that the defect held. A relaxation stops, often at its first step in the second functional, once it is predicted to gain under 4 meV more in the first or 8 meV in the second, and that gain is counted. One that runs out of steps may have up to 50 meV left. The size correction (after Kumagai and Oba) uses a static permittivity of 5.6 to 14.1 by axis. Of three sites it is on the one that is lowest at a charge of +2, by 0.00 and 0.28 eV in PBEsol. Its other charges were started only there, and on another site its levels may differ. Of the four sites that S has, only three were calculated.", "VASP then ran HSE06 on three of the defect's structures and on the perfect cell, with the atoms held. Those are the states that were stable in r²SCAN or might become so, and the hybrid hasn't tested any other charge. The valence-band top is the perfect cell's highest level, moved by r²SCAN's step from its k-point to the true top, and the gap of 1.4 eV is HSE06's by our DFT code. These values leave out spin–orbit coupling, which narrows the ground state's gap by 0.02 eV.", "As the Fermi level rises through the gap, the defect's charge goes from 0 to −1. (0/−1) lies 0.91 eV above the valence-band top and 0.45 eV below the conduction-band bottom. No positive state was found to be stable in the gap.", "Counting from the valence-band top, the study from r²SCAN+rVV10's energies, in the same gap, has (0/−1) at 0.95 eV.", "At a charge of 0, its 3 nearest Mo (at first 2.40 Å away) move by under 0.05 Å on average. At a charge of −1, with one unpaired electron and 72% of the atoms' spin on two Mo, its 3 nearest Mo (at first 2.40 Å away) move by under 0.05 Å on average.", "The remaining notes are on the crystal's structure and ground state.", "The crystal's relaxation began in space group P3m1 with 6 atoms in the primitive cell, and ended within 0.03 Å of the higher symmetry of space group P-6m2.", "At its size, the gap in r²SCAN+rVV10 is typically 20 to 40% too narrow, by our tests, and can be under half the real one."]}, "run_times": {"this_property": ["Our DFT code, r²SCAN single point, 2 runs (6 atoms): 5 s (98 k-points) and 8 s (432 k-points) on 4 vCPUs (AMD EPYC).", "Our DFT code, r²SCAN single point with band energies, 3 runs (6 atoms, 225 k-points): from 5 s (bands at 17 k-points) to 13 s (bands at 179 k-points) on 4 vCPUs (AMD EPYC), summing to 24 s.", "Our DFT code, HSE06 single point with band energies (6 atoms, 225 k-points, bands at 1 k-point): 37 s on 16 vCPUs (AMD EPYC).", "Our DFT code, HSE06 single point (6 atoms, 225 k-points): 27 s on 16 vCPUs (AMD EPYC).", "Our DFT code, r²SCAN DFPT Γ-point phonons, permittivity and Born charges with their ground state (6 atoms, 225 k-points, 4,704-point non-uniform k-mesh for the field's response in a reduced basis): 7.6 min on 16 vCPUs (AMD EPYC).", "pydefect, finite-size charge corrections, 13 runs: 2 to 3 s each on 4 vCPUs, summing to 34 s.", "Its runs, timed or not, include those on the perfect crystal, and the semilocal search for the defect's structures."]}}